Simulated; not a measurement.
{"formula": "Si(CN2)2", "space_group": "Pn-3m", "property": "Seebeck coefficient against doping and temperature", "of": {"carriers": "holes"}, "method": {"name": "Boltzmann equation at a constant relaxation time, on r²SCAN's bands with spin–orbit coupling", "program": "The DFT code and BoltzTraP2 26.3.1"}, "notes": ["BoltzTraP2 interpolated the bands from 107 k-points that symmetry leaves distinct, and misses further points near the edges by about 1 meV.", "Each mass is that of one parabolic band with as many holes and the same conductivity or Seebeck coefficient.", "While one sign of carrier conducts, the coefficient depends on how the relaxation time changes with energy, and not on its length. The second set of values has scattering in proportion to the density of states, which in doped crystals missed measurements by more, nearly always falling short, and sometimes had the wrong sign.", "Doping only moves the Fermi level in the static crystal's bands, which is crude at 10²¹ per cm³. Phonon drag and polarons are left out, and whether the crystal can be so doped or so heated isn't calculated.", "The remaining notes are on the crystal's structure and ground state.", "The gap in r²SCAN is typically 20 to 30% too narrow, by our tests."], "caution": "Some of these results are doubtful; see the notes after them.", "values": {"net_doping_per_cm3": [1e+18, 1e+19, 1e+20, 1e+21], "seebeck_coefficient_microvolt_per_K": {"300 K": [721, 522, 324, 129], "600 K": [775, 577, 378, 179], "900 K": [804, 606, 407, 208]}, "seebeck_coefficient_with_scattering_by_density_of_states_microvolt_per_K": {"300 K": [702, 504, 309, 126], "600 K": [771, 573, 375, 179], "900 K": [803, 605, 406, 208]}, "conductivity_over_relaxation_time_1e18_per_ohm_m_s": {"300 K": [0.025, 0.25, 2.5, 24], "600 K": [0.022, 0.22, 2.2, 22], "900 K": [0.021, 0.21, 2.1, 20]}, "fermi_level_below_the_valence_band_top_eV": {"300 K": [-0.16, -0.1, -0.03, 0.05], "600 K": [-0.36, -0.24, -0.12, 0.02], "900 K": [-0.58, -0.4, -0.22, -0.02]}, "conductivity_mass_in_electron_masses": {"300 K": [1.1, 1.1, 1.1, 1.2], "600 K": [1.3, 1.3, 1.3, 1.3], "900 K": [1.4, 1.4, 1.4, 1.4]}, "seebeck_mass_in_electron_masses": {"300 K": [5.8, 5.8, 5.7, 4.9], "600 K": [4.4, 4.4, 4.4, 4.0], "900 K": [3.7, 3.7, 3.7, 3.4]}, "highest_power_factor_over_relaxation_time_1e10_W_per_m_K2_s": {"300 K": 42, "600 K": 69, "900 K": 86}, "doping_at_that_power_factor_per_cm3": {"300 K": 6e+20, "600 K": 1e+21, "900 K": 1e+21}, "seebeck_coefficient_at_that_power_factor_microvolt_per_K": {"300 K": 173, "600 K": 179, "900 K": 208}, "gap_of_these_bands_eV": 4.82}, "structure": {"origin_choice": 2, "cell": {"a": 6.641}, "sites": [["Si", "2a", 0.25, 0.25, 0.25], ["C", "4b", 0, 0, 0], ["N", "8e", 0.1043, 0.1043, 0.1043]], "relaxed_in": "r²SCAN", "starting_structure": "a calculated one from the Materials Project"}, "ground_state": {"method": "r²SCAN", "program": "dft", "energy_above_hull_meV_per_atom": 222, "magnetic_order": "none"}, "notes_on_the_results": {"notes": ["The bands have a gap of 4.82 eV, against a gap of 4.82 eV without spin–orbit coupling.", "Within 0.3 eV of their top, the valence bands have maxima at Γ (one valley, shared by 3 bands) and at R (one valley, shared by 2 bands, 0.02 eV lower). Valleys with a barrier of under 15 meV between them count as one.", "The highest power factor is sought among the dopings of 10¹⁷ to 10²¹ per cm³ that give the coefficient the carriers' own sign, and leave the Fermi level within 0.5 eV of the gap. At 600 and 900 K it is still rising at one of those limits."], "on_the_method": {"known_error": "In our only tests with gaps over 1 eV in r²SCAN, on three oxides and TiCoSb, whose gaps reach 2.2 eV, it fell short of all 14 measured coefficients, typically by a third."}}, "run_times": {"this_property": ["r²SCAN+SOC single point with band energies, 3 runs (14 atoms, 32 k-points): from 5 s (bands at 14 k-points) to 13 s (bands at 52 k-points) on 16 vCPUs (AMD EPYC), summing to 31 s.", "BoltzTraP2, band interpolation and Boltzmann transport (14 atoms, 10 bands, 107 irreducible k-points): 4 s on 4 vCPUs (AMD EPYC).", "BoltzTraP2, band interpolation and search for valleys (14 atoms, 10 bands, 107 irreducible k-points): 2 s on 4 vCPUs (AMD EPYC).", "Together these used 8.7 vCPU-minutes."]}}